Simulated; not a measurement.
{"material": "A free film of α (corundum, R-3c) Al2O3 with (10-10) faces, 12 layers of cations thick, at its crystal's own lattice, with 2 × (NH3 taken up) on each face of the cell", "series": ["A free film of α (corundum, R-3c) Al2O3 with (10-10) faces, 12 layers of cations thick, at its crystal's own lattice, with both faces ended alike. What changes is the ending.", "A free film of α (corundum, R-3c) Al2O3 with (10-10) faces, 12 layers of cations thick, at its crystal's own lattice, with n × (NH3 taken up) on each face of the cell. What changes is the number n."], "method": "Plane-wave PAW DFT in VASP 6.6.1, with static nuclei and a 600 eV cutoff, on a neutral periodic film of Al48O72H12N4 with 14 Å of vacuum and a dipole correction. It was cut from the crystal's r²SCAN+rVV10 structure (indexed on a cell of 4.750, 4.750 and 12.963 Å at 90.0°, 90.0° and 120.0°), with a face of 4.750 × 12.963 Å at 90.0°. Energies are on a 2×1 k-mesh that is shifted off Γ. There is no vibrational energy, substrate or electrode. The learned potential PET-MAD, with an electrostatic term of ours, relaxed 1322 arrangements of a face on 3 cuts of the crystal, with the inside held, and then 96 whole films. With its steps, r²SCAN+rVV10 relaxed 8 structures, and this is the lowest that keeps the phase. The others ended +0.09, +0.14, +0.21, +0.36, +0.37, +0.38 and +0.38 eV from it. No larger cell was searched, and no other phase unless the film fell into it. Every atom was free, with no symmetry. The other functionals' values are single points on that structure and on its crystal's. By our own marks, a film keeps its phase if at most a twentieth of its middle layers' bonds break, as few are new, and as vectors they lie within 0.35 Å of the crystal's on average. A bond that moves by over 1.2 Å counts as broken.", "known_errors": ["r²SCAN+rVV10's adsorption energies of water, with no vibrations, against 10 heats measured on oxides' powders: 39% off on average (our mark is 25%), and 10 are too large in size; the changes between them are 59% off (mark 50%), and 26 of 33 go the right way. This missed our marks.", "r²SCAN+rVV10's adsorption energies of water and ammonia, with no vibrations, against 6 from thermal desorption off single faces of TiO2 and MgO: 24% off on average (our mark is 25%), and 5 are too large in size; the changes between them are 40% off (mark 50%), and 6 of 6 go the right way. This met our marks.", "r²SCAN+rVV10's surface energies with water, against 7 measured on powders: 62% off on average (our mark is 25%), and 0 are too large in size; the changes between them are 92% off (mark 50%), and 13 of 17 go the right way. This missed our marks.", "The crystals' ionisation energies in HSE06, one-shot or self-consistent, against 9 from photoemission on oxides and GaN: 7% off on average (our mark is 10%), and 3 are too large in size; the changes between them are 71% off (mark 50%), and 24 of 27 go the right way. This missed our marks.", "A search with twice the effort, from another seed, found a lower form, by over 0.02 J/m², in 3 of 34 films with an ending or moved ions that keep their phase. The largest gain was 0.09 J/m², or 8% of their mean surface energy.", "The records give the forms so found, but a film with no such start may have missed as much.", "With hydrogen on the faces, the levels depend on which of several nearly tied arrangements is lowest. In 33 of our first 94 watered films with several forms, those within 0.1 eV of each other differed by over 0.5 eV in the vacuum's step, and by up to 1.9 eV, or 30% of an ionisation energy.", "In PBEsol, Quantum ESPRESSO's energies for each area differ from VASP's by 1.1% on average, in 82 of our bare films.", "On average over the 27 of our bare Al2O3 films that had both, one-shot HSE06 differs from self-consistent HSE06 by 0.2% in the energy for each area, +0.06 eV (+0.8%) in the ionisation energy and -0.01 eV (-0.2%) in the gap."], "doubts": ["It was cut through a plane of cations, which left at least one face grooved or stepped, with its outer plane only partly filled. Its layers here are equal groups of cations in order of their heights as cut, and one may span two planes."], "thickness_at_the_crystal's_density_nm": 1.65, "r²SCAN+rVV10_phase": "Of the 152 bonds that its middle has as cut, it has broken 0, and it has made 0 new. As vectors they lie 0.02 Å from the crystal's. The coordination there is 5.8. So it keeps its phase.", "energies": {"about": "The film's energy over that of its crystal and the gases, for the area of its two faces, so it's their mean. The cell takes up 4 NH3, as free molecules at 0 K.", "surface_energy_J_per_m2": {"r²SCAN+rVV10": 1.607, "r²SCAN": 1.457, "PBEsol": 1.353, "LDA": 1.351, "spread_as_percent_of_the_main_value": 16}, "the_compound's_usual_phase": "α (corundum, R-3c)", "the_film's_energy_over_that_phase's_crystal_and_the_gases_meV_per_cation": {"r²SCAN+rVV10": 257.3, "r²SCAN": 233.2, "PBEsol": 216.6, "LDA": 216.3}, "coverage": "3.25 × (NH3 taken up) per nm²", "energy_of_the_change_from_the_bare_film_eV": {"for": "each (NH3 taken up)", "r²SCAN+rVV10": -2.022, "r²SCAN": -1.813, "PBEsol": -1.811, "LDA": -2.395, "methods_agree_on_the_sign": "yes"}}, "r²SCAN+rVV10_stress": {"about": "The film's stress beyond its crystal's, as the mean of its two faces. It's positive where a face would shrink, and x is along the cell's first axis.", "surface_stress_N_per_m": {"xx": -1.57, "yy": -2.81, "xy": 0.0}}, "levels_eV": {"the_top's_vacuum_over_the_bottom's": {"r²SCAN+rVV10": 0.0, "r²SCAN": 0.0, "PBEsol": 0.0, "LDA": 0.0}}, "r²SCAN+rVV10_structure": {"about": "Coordinations are Hoppe's effective ones, with their weighted bond lengths. An anion's charge is Bader's, with its hydrogens'. A face's anions are those down to 1.2 Å under its outer layer of cations.", "space_group_within_0.05_A": "P2", "its_cut_leaves_two_like_faces": true, "the_crystal": {"coordination": 5.8, "bond_A": 1.899, "bader_charge_e": 2.52, "anions": ["6 O on 4 cations at 1.91 Å, -1.68 e"]}, "layers_of_cations_from_the_top": {"coordination": [4.6, 5.7, 5.9, 5.8, 5.8, 5.8, 5.8, 5.8, 5.8, 5.9, 5.7, 4.6], "bond_A": [1.834, 1.894, 1.895, 1.899, 1.901, 1.898, 1.898, 1.901, 1.899, 1.895, 1.894, 1.834], "bader_charge_e": [2.48, 2.51, 2.52, 2.52, 2.52, 2.52, 2.52, 2.52, 2.52, 2.52, 2.51, 2.48]}, "each_face's_anions_and_any_foreign_ones_inside": {"top": ["1 NH2 on 2 cations at 1.96 Å, -0.80 e", "1 NH3 on 1 cation at 2.00 Å, -0.00 e", "6 O on 3 cations at 1.84 Å, -1.65 e", "2 O on 4 cations at 1.88 Å, -1.68 e", "1 OH on 2 cations at 1.89 Å, -0.86 e"], "bottom": ["1 NH2 on 2 cations at 1.96 Å, -0.80 e", "1 NH3 on 1 cation at 2.00 Å, -0.00 e", "6 O on 3 cations at 1.84 Å, -1.65 e", "2 O on 4 cations at 1.88 Å, -1.68 e", "1 OH on 2 cations at 1.89 Å, -0.86 e"]}, "cell_A": [[4.75, 0.0, 0.0], [0.0, 12.963, 0.0], [0.0, 0.0, 32.6]], "fractional_positions": {"H": "0.8991 0.8866 0.7851; 0.8480 0.6330 0.7837; 0.8843 0.5119 0.7684; 0.7145 0.9776 0.7610; 0.6196 0.5813 0.7496; 0.2965 0.4675 0.7476; 0.2957 0.3657 0.2525; 0.6189 0.2522 0.2504; 0.7137 0.8558 0.2390; 0.8836 0.3215 0.2316; 0.8471 0.2004 0.2164; 0.8982 0.9469 0.2149", "N": "0.7720 0.9019 0.7610; 0.8257 0.5838 0.7597; 0.8250 0.2496 0.2403; 0.7711 0.9315 0.2390", "O": "0.2326 0.3980 0.7551; 0.1645 0.7535 0.7501; 0.8418 0.2475 0.7474; 0.3173 0.9191 0.7136; 0.6842 0.4143 0.7130; 0.6988 0.7463 0.7102; 0.2967 0.2404 0.7094; 0.3465 0.5810 0.7072; 0.6576 0.0835 0.7042; 0.1573 0.7492 0.6719; 0.8148 0.5833 0.6694; 0.8409 0.2511 0.6693; 0.1849 0.0831 0.6680; 0.1691 0.4139 0.6658; 0.8348 0.9142 0.6658; 0.3527 0.5824 0.6296; 0.6478 0.0821 0.6277; 0.3015 0.9168 0.6271; 0.7006 0.4178 0.6267; 0.6544 0.7491 0.6231; 0.3457 0.2495 0.6222; 0.1571 0.4170 0.5878; 0.8458 0.9160 0.5878; 0.1950 0.7500 0.5845; 0.8061 0.2508 0.5834; 0.8506 0.5834 0.5811; 0.1499 0.0830 0.5804; 0.6541 0.7500 0.5459; 0.3464 0.2500 0.5452; 0.3081 0.5834 0.5422; 0.6932 0.0833 0.5413; 0.3467 0.9166 0.5389; 0.6550 0.4168 0.5387; 0.8475 0.5834 0.5038; 0.1535 0.0832 0.5031; 0.1949 0.4167 0.5000; 0.8060 0.9167 0.5000; 0.1534 0.7502 0.4969; 0.8475 0.2500 0.4962; 0.6548 0.4165 0.4613; 0.3466 0.9168 0.4612; 0.6931 0.7500 0.4587; 0.3080 0.2500 0.4578; 0.3462 0.5834 0.4548; 0.6539 0.0833 0.4541; 0.1496 0.7504 0.4196; 0.8503 0.2500 0.4189; 0.8058 0.5826 0.4166; 0.1947 0.0834 0.4155; 0.8455 0.9173 0.4123; 0.1567 0.4164 0.4122; 0.3453 0.5839 0.3778; 0.6540 0.0843 0.3769; 0.7001 0.4155 0.3733; 0.3011 0.9166 0.3729; 0.6474 0.7513 0.3723; 0.3521 0.2509 0.3705; 0.1685 0.4195 0.3342; 0.8342 0.9191 0.3342; 0.1845 0.7502 0.3319; 0.8404 0.5822 0.3307; 0.8141 0.2501 0.3306; 0.1567 0.0842 0.3281; 0.6572 0.7498 0.2958; 0.3457 0.2524 0.2928; 0.2962 0.5929 0.2906; 0.6981 0.0871 0.2898; 0.6836 0.4190 0.2871; 0.3165 0.9142 0.2864; 0.8411 0.5857 0.2526; 0.1637 0.0799 0.2499; 0.2319 0.4351 0.2449", "Al": "0.4756 0.8203 0.7420; 0.5254 0.3132 0.7402; 0.0211 0.6497 0.7120; 0.9911 0.8505 0.7106; 0.0108 0.3481 0.7094; 0.9707 0.1535 0.7059; 0.4922 0.9825 0.6714; 0.5112 0.4835 0.6709; 0.5021 0.6806 0.6678; 0.4974 0.1784 0.6656; 0.0053 0.5192 0.6269; 0.0003 0.8139 0.6267; 0.9940 0.0168 0.6259; 0.0020 0.3161 0.6249; 0.4978 0.8524 0.5849; 0.5042 0.3527 0.5844; 0.5030 0.6481 0.5841; 0.4975 0.1478 0.5828; 0.0013 0.6855 0.5424; 0.0018 0.4819 0.5422; 0.9995 0.9813 0.5420; 0.9994 0.1850 0.5416; 0.4999 0.8150 0.5006; 0.5011 0.5185 0.5001; 0.5011 0.3148 0.4999; 0.5000 0.0183 0.4994; 0.9992 0.6484 0.4584; 0.9993 0.8521 0.4580; 0.0017 0.3515 0.4578; 0.0012 0.1479 0.4576; 0.4972 0.6856 0.4172; 0.5028 0.1853 0.4159; 0.5038 0.4807 0.4156; 0.4975 0.9810 0.4151; 0.0015 0.5173 0.3751; 0.9936 0.8165 0.3741; 0.9999 0.0194 0.3733; 0.0048 0.3142 0.3731; 0.4969 0.6550 0.3344; 0.5015 0.1527 0.3322; 0.5104 0.3498 0.3291; 0.4917 0.8508 0.3286; 0.9702 0.6797 0.2941; 0.0101 0.4852 0.2907; 0.9903 0.9829 0.2894; 0.0203 0.1837 0.2880; 0.5247 0.5200 0.2598; 0.4747 0.0131 0.2581"}}, "notes_on_the_results": {"doubts": ["The bare film that its change counts from lies on another cut of the crystal, so that change includes rearranging the film from one cut to the other."]}, "run_times": ["a crystal's r²SCAN+rVV10 relaxation in VASP, with steps from PET-MAD (10 atoms): 409 s on 8 vCPUs (AMD EPYC).", "a search of the faces with the learned potential PET-MAD, 10 runs (120 to 136 atoms): 308 to 1,105 s each on 16 vCPUs (AMD EPYC, Intel Xeon).", "a film's r²SCAN+rVV10 relaxation in VASP, with steps from PET-MAD, 14 runs (120 to 136 atoms): 770 to 1,932 s each on 32 vCPUs (AMD EPYC, Intel Xeon).", "relaxations with the learned potential PET-MAD, 6 runs (120 to 136 atoms): 42 to 72 s each on 8 vCPUs (AMD EPYC).", "a film's single points in VASP, in r²SCAN+rVV10, r²SCAN, PBEsol and the LDA, with Bader's charges by critic2, 2 runs (120 to 136 atoms): 1,621 to 1,697 s each on 32 vCPUs (AMD EPYC).", "a crystal's single points in VASP, in r²SCAN+rVV10, r²SCAN, PBEsol and the LDA, with Bader's charges by critic2, 2 runs (10 atoms): 185 to 321 s each on 8 vCPUs (AMD EPYC).", "a molecule's r²SCAN+rVV10 relaxation in VASP, and its single points in the other functionals (4 atoms): 344 s on 16 vCPUs (Intel Xeon).", "a crystal's one-shot HSE06 single point in VASP, after one in r²SCAN+rVV10 (10 atoms): 212 s on 8 vCPUs (AMD EPYC).", "a crystal's one-shot HSE06 single point in VASP, after one in r²SCAN+rVV10 (10 atoms): 375 s on 16 vCPUs (AMD EPYC)."]}